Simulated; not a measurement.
{"formula": "RbLuMnTe3", "space_group": "Cmcm", "property": "refractive index and optical absorption", "method": {"name": "r²SCAN+rVV10 by independent particles, moved to HSE06's gap, without excitons, local fields, phonons or spin–orbit coupling", "program": "dft", "known_error": "We have no test on magnets, and in our tests on 54 other crystals with direct gaps over 1.2 eV, it missed the refractive index measured below the gap by 3% on average."}, "notes": ["In a magnet one shift for all transitions is crude, and those within an ion's own shell, which colour many such crystals, are missing. If p, d or f levels of Te form a band edge, spin–orbit coupling mixes them, which can brighten a weak or forbidden transition, though not one that parity forbids, and can shrink the spread between polarisations.", "Spin–orbit coupling, which is left out, narrows the band gap by an estimated 0.18 eV, and may move the onsets by as much.", "The onsets share the error of HSE06's gap. In our tests on eight chalcogenides of divalent manganese, HSE06 missed the measured gap by 0.3 eV on average, and was about 1 eV too narrow in the one oxide.", "The remaining notes are on the crystal's structure and ground state.", "Without a U, the gap in r²SCAN+rVV10 of a compound with moments on an open d shell can be several times too narrow.", "With spin–orbit coupling a gap in r²SCAN+rVV10 is usually too narrow, so it needn't be nearer the real one than the gap without.", "r²SCAN+rVV10 can choose the wrong magnetic order, or give one to a crystal that really has none."], "caution": "The crystal's structure or ground state is in some doubt; see the notes after the results.", "structure": {"cell": {"a": 4.354, "b": 15.993, "c": 11.491}, "sites": [["Rb", "4c", 0, 0.2527, 0.25], ["Lu", "4a", 0, 0, 0], ["Mn", "4c", 0, 0.5387, 0.25], ["Te", "4c", 0, 0.9355, 0.25], ["Te", "8f", 0, 0.3727, 0.5521]], "relaxed_in": "r²SCAN+rVV10", "starting_structure": "a calculated one, made by putting other elements into a structure from the Materials Project or the Crystallography Open Database and relaxing it with the learned potential PET-OMat"}, "values": {"refractive_index_at_long_wavelengths": 2.54, "electronic_permittivity": 6.43, "refractive_index_at_589_nm": 2.85, "refractive_index_at_589_nm_by_polarisation": {"along a": 2.94, "along b": 2.58, "along c": 3.0}, "birefringence_at_long_wavelengths": 0.228, "birefringence_at_589_nm": 0.419, "abbe_number": null, "onset_of_direct_absorption_at_1_per_μm_eV": 2.48, "onset_above_band_gap_eV": 0.25, "onset_of_direct_absorption_at_10_per_μm_eV": 2.72, "direct_absorption_at_589_nm_per_μm": 0, "efficiency_of_an_ideal_solar_cell_0.5_μm_thick_by_direct_absorption_percent": 11.4}, "ground_state": {"method": "r²SCAN+rVV10", "program": "dft", "energy_above_hull_meV_per_atom": 0, "magnetic_order": "antiferromagnetic"}, "notes_on_the_results": {"notes": ["Every transition is moved up by 0.58 eV, which makes the least direct gap 2.36 eV, as in HSE06. The band gap in HSE06 is 2.22 eV, and without phonons nothing is absorbed between the two.", "The transition across r²SCAN+rVV10's least direct gap is forbidden or nearly so: its Kane energy 2|p|²/m is under 0.01 eV. The first transition at that point whose mean Kane energy is 1 eV or more lies 0.55 eV higher.", "Some polarisation reaches 1 per μm at 2.44 eV, and at 2.69 eV all of them do, a spread of 0.25 eV. By axis, it is first reached at 2.44 eV along a, 2.69 eV along b and 2.58 eV along c.", "Up to 9 eV, the mean ε₂, smoothed by 0.1 eV, has 5 peaks, of which the lowest in energy and the most prominent are 6.7 at 3.1 eV, 6.2 at 3.6 eV, 8.5 at 5.8 eV and 7.8 at 6.9 eV.", "The mean index rises by 0.4498 from 656 to 486 nm, for an Abbe number of 4.1, which doesn't count, since the crystal absorbs at or near those wavelengths.", "Sunlight (AM1.5G) offers 10.2 mA/cm² above the band gap of 2.22 eV, of which a film 500 nm thick on a mirror, with no reflection at its front, absorbs 6.5 by direct transitions. With only the radiative loss of a perfect absorber with that gap, a film's efficiency would be 11.4%.", "The remaining notes are on the crystal's structure and ground state.", "The ground state's band edges weren't searched for again with spin–orbit coupling, so its gap with that may be too wide."]}, "run_times": {"this_property": ["HSE06 single point with band energies (24 atoms, 8 k-points, bands at 5 k-points, spin-polarised): 55 s on 32 vCPUs (AMD EPYC).", "PBEsol+U single point (24 atoms, 4 k-points, spin-polarised): 7 s on 4 vCPUs (AMD EPYC).", "HSE06 single point (24 atoms, 8 k-points, spin-polarised): 25 s on 32 vCPUs (AMD EPYC).", "r²SCAN+rVV10 single point with independent-particle optics (24 atoms, 60 k-points, 371 bands, k·p interpolation between the k-points, spin-polarised): 3.5 min on 16 vCPUs (AMD EPYC).", "r²SCAN+rVV10 single point with independent-particle optics (24 atoms, 60 k-points, 1 k-point for the optics, 88 empty bands, spin-polarised): 2.8 min on 16 vCPUs (Intel Xeon).", "Together these used 2.4 vCPU-hours."]}}